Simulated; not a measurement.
{"formula": "RbMgPO4", "space_group": "Pnma", "property": "band gap", "method": {"name": "HSE06, without phonons or spin–orbit coupling, but for the values that name the coupling", "program": "dft"}, "notes": ["The remaining notes are on the crystal's structure and ground state.", "A real form can lie above another if it is made at high pressure or temperature. DFT can also misrank two forms, as r²SCAN puts rutile above anatase, and hcp Co above bcc."], "caution": "The crystal's structure or ground state is in some doubt; see the notes after the results.", "structure": {"cell": {"a": 8.652, "b": 5.536, "c": 9.628}, "sites": [["Rb", "4c", 0.0269, 0.25, 0.1825], ["Mg", "4c", 0.33, 0.25, 0.8971], ["P", "4c", 0.2232, 0.25, 0.56], ["O", "4c", 0.0487, 0.25, 0.5812], ["O", "4c", 0.3091, 0.25, 0.6992], ["O", "8d", 0.2262, 0.5247, -0.023]], "relaxed_in": "r²SCAN", "starting_structure": "a calculated one from the Materials Project"}, "values": {"band_gap_eV": 6.0, "gap_type": "direct", "valence_top_at": "Γ", "conduction_bottom_at": "Γ", "least_direct_gap_eV": 6.0, "band_gap_with_spin_orbit_eV": 6.0}, "ground_state": {"method": "r²SCAN", "program": "dft", "energy_above_hull_meV_per_atom": 13, "band_gap_eV": 4.94, "magnetic_order": "none"}, "notes_on_the_results": {"notes": ["Spin–orbit coupling doesn't change the gap in r²SCAN on this structure, and so is taken not to change HSE06's.", "The remaining notes are on the crystal's structure and ground state.", "The crystal's relaxation moved far from the starting structure.", "The crystal lies 13 meV per atom above another structure of this formula, one from the Materials Project in space group Pna2_1."], "on_the_method": {"known_error": "In our tests on crystals other than halides to which it gave 4 to 6 eV, HSE06 missed 14 measured band gaps by 0.4 eV on average, nearly always too narrow, and 28 edges of absorption by as much, either way."}}, "run_times": {"this_property": ["HSE06 single point with band energies (28 atoms, 18 k-points, bands at 6 k-points): 35 s on 16 vCPUs (AMD EPYC).", "r²SCAN+SOC single point with band energies (28 atoms, 24 k-points, with a search for the band edges over many further k-points): 25 s on 16 vCPUs (AMD EPYC).", "Together these used 16 vCPU-minutes.", "Of these, the runs added for a study of the band edges with spin–orbit coupling (methods run: r²SCAN+SOC) used 6.7 vCPU-minutes.", "A calculation may also rest on runs that weren't added for it."]}}